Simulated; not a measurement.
{"material": "amorphous Hf₀.₇B₀.₃O₁.₅₉N₀.₁₈ on 4H-SiC", "family": "amorphous insulators on GaN and silicon carbide", "design": {"channel": "4H-SiC", "host": "Hf", "guest": "B", "share": 0.3, "nitrogen": 0.1}, "what": "one periodic stack of amorphous Hf₀.₇B₀.₃O₁.₅₉N₀.₁₈ and 4H-SiC(0001), with two interfaces", "formula": "Hf26B11C120H24N7O70Si120", "method": "Quenched from the melt with the learned potential PET-MAD, and partly relaxed in r²SCAN with the channel's inner planes held. The barriers use this stack's line-up, HSE06 edges for the channel, and dielectric-dependent PBE0 edges for the vibrating glass. The channel is two mirrored halves, whose backs are capped with hydrogen and face each other across a gap.", "check_against_measurements": {"summary": "Barriers for holes were compared with 18 photoemission values from three groups, mostly of simple oxides on GaN. A change of insulator within one group's values was 0.63 eV off, against 1.03 eV for predicting no change, but among the metal oxides alone it was hardly better than predicting no change. Barriers for electrons failed the same check (1.6 eV off, no better than no change), and oxynitrides, the interface's own dipole and the other properties are unchecked.", "properties": {"barrier for holes": {"bar": "missed, with an error in a change of 0.63 eV, where 0.5 was allowed and predicting no change gives 1.03", "least_change_taken_as_resolved": "0.65 eV"}}, "failed": {"barrier for electrons": "an error in a change of 1.63 eV, against a bar of 0.50 and 1.60 for predicting no change"}}, "known_limit": "Against 12 measured cases on GaN and SiC, ten of this method's conduction edges were within about 0.8 eV, as often high as low. MgO's was about 3 eV too low, and that of an oxide of Al and Ti 1.5 eV too high. So a change in the barrier for electrons between insulators was no better than predicting none.", "caveats": ["By our own rule, a cell is partly crystallised if its cations' strongest Bragg peak is over half a perfect crystal's. Glassy ones have 0.15 to 0.4 of it, and some lie between.", "The hybrid's gaps of these glasses can miss those of real films by about 2 eV either way. Silica's is 9.9 eV against a measured 8.9 (Afanas'ev and Stesmans, 2000), and MgO's barriers on GaN are 2.3 eV for holes and 0.1 for electrons, against a measured 1.2 and 2.8 (Supardan and colleagues, 2019)."], "against_photoemission": "This very pair wasn't compared. In the check's HfO₂ on 4H-SiC, the insulator's conduction edge over the channel's valence edge is 0.23 eV above one group's measured value, and the barrier for holes is 0.57 eV above one group's measured value. Nitrogen moves the valence edge, and this design may miss by another amount.", "quench_ps": 14.1, "partly_crystallised": false, "strongest_bragg_peak_of_the_cations": 0.235, "barriers_ev": {"electrons": 0.384, "holes": 2.189}, "r2scan_gap_at_one_k_point_ev": 2.868, "largest_force_left_ev_angstrom": 0.05, "structure_from_learned_potential": {"lattice_angstrom": [[9.228, 5.328, 0.0], [-9.228, 5.328, 0.0], [0.0, 0.0, 44.068]], "sites_fractional": [["Si", 0.0016, 0.5019, 0.6216], ["Si", 0.163, 0.8345, 0.6214], ["Si", 0.0077, 0.0091, 0.6218], ["Si", 0.1682, 0.3413, 0.6202], ["Si", 0.3353, 0.6734, 0.6218], ["Si", 0.3327, 0.173, 0.6201], ["Si", 0.5036, 0.5116, 0.6237], ["Si", 0.6718, 0.842, 0.6213], ["Si", 0.4973, 0.0073, 0.624], ["Si", 0.663, 0.3351, 0.6235], ["Si", 0.8345, 0.67, 0.6232], ["Si", 0.8368, 0.1692, 0.6227], ["C", 0.1677, 0.6698, 0.6075], ["C", 0.3318, 0.0038, 0.6079], ["C", 0.1699, 0.1749, 0.6062], ["C", 0.3368, 0.5081, 0.6077], ["C", 0.501, 0.8411, 0.6087], ["C", 0.5006, 0.3408, 0.6085], ["C", 0.67, 0.6726, 0.608], ["C", 0.8383, 0.005, 0.6074], ["C", 0.6666, 0.1693, 0.6095], ["C", 0.8326, 0.5012, 0.6089], ["C", 0.9992, 0.8367, 0.6079], ["C", 0.9996, 0.3365, 0.607], ["Si", 0.1669, 0.6669, 0.5646], ["Si", 0.3332, 0.0004, 0.5648], ["Si", 0.1671, 0.168, 0.5641], ["Si", 0.3343, 0.5016, 0.5648], ["Si", 0.4999, 0.835, 0.5652], ["Si", 0.5002, 0.3352, 0.5651], ["Si", 0.6674, 0.6675, 0.5651], ["Si", 0.8343, 0.0007, 0.5648], ["Si", 0.6664, 0.1668, 0.5656], ["Si", 0.8328, 0.4998, 0.5654], ["Si", 0.9993, 0.8336, 0.565], ["Si", 0.9995, 0.3336, 0.5645], ["C", 0.1667, 0.5, 0.5506], ["C", 0.3333, 0.8333, 0.5506], ["C", 0.1667, 1.0, 0.5506], ["C", 0.3333, 0.3333, 0.5506], ["C", 0.5, 0.6667, 0.5506], ["C", 0.5, 0.1667, 0.5506], ["C", 0.6667, 0.5, 0.5506], ["C", 0.8333, 0.8333, 0.5506], ["C", 0.6667, 1.0, 0.5506], ["C", 0.8333, 0.3333, 0.5506], ["C", 0.0, 0.6667, 0.5506], ["C", 0.0, 0.1667, 0.5506], ["Si", 0.1667, 0.5, 0.5076], ["Si", 0.3333, 0.8333, 0.5076], ["Si", 0.1667, 1.0, 0.5076], ["Si", 0.3333, 0.3333, 0.5076], ["Si", 0.5, 0.6667, 0.5076], ["Si", 0.5, 0.1667, 0.5076], ["Si", 0.6667, 0.5, 0.5076], ["Si", 0.8333, 0.8333, 0.5076], ["Si", 0.6667, 1.0, 0.5076], ["Si", 0.8333, 0.3333, 0.5076], ["Si", 0.0, 0.6667, 0.5076], ["Si", 0.0, 0.1667, 0.5076], ["C", 0.1667, 0.6667, 0.4933], ["C", 0.3333, 0.0, 0.4933], ["C", 0.1667, 0.1667, 0.4933], ["C", 0.3333, 0.5, 0.4933], ["C", 0.5, 0.8333, 0.4933], ["C", 0.5, 0.3333, 0.4933], ["C", 0.6667, 0.6667, 0.4933], ["C", 0.8333, 0.0, 0.4933], ["C", 0.6667, 0.1667, 0.4933], ["C", 0.8333, 0.5, 0.4933], ["C", 0.0, 0.8333, 0.4933], ["C", 0.0, 0.3333, 0.4933], ["Si", 0.1667, 0.6667, 0.4504], ["Si", 0.3333, 0.0, 0.4504], ["Si", 0.1667, 0.1667, 0.4504], ["Si", 0.3333, 0.5, 0.4504], ["Si", 0.5, 0.8333, 0.4504], ["Si", 0.5, 0.3333, 0.4504], ["Si", 0.6667, 0.6667, 0.4504], ["Si", 0.8333, 0.0, 0.4504], ["Si", 0.6667, 0.1667, 0.4504], ["Si", 0.8333, 0.5, 0.4504], ["Si", 0.0, 0.8333, 0.4504], ["Si", 0.0, 0.3333, 0.4504], ["C", 1.0, 0.5, 0.4363], ["C", 0.1667, 0.8333, 0.4363], ["C", 0.0, 0.0, 0.4363], ["C", 0.1667, 0.3333, 0.4363], ["C", 0.3333, 0.6667, 0.4363], ["C", 0.3333, 0.1667, 0.4363], ["C", 0.5, 0.5, 0.4363], ["C", 0.6667, 0.8333, 0.4363], ["C", 0.5, 1.0, 0.4363], ["C", 0.6667, 0.3333, 0.4363], ["C", 0.8333, 0.6667, 0.4363], ["C", 0.8333, 0.1667, 0.4363], ["Si", 1.0, 0.5, 0.3933], ["Si", 0.1667, 0.8333, 0.3933], ["Si", 0.0, 0.0, 0.3933], ["Si", 0.1667, 0.3333, 0.3933], ["Si", 0.3333, 0.6667, 0.3933], ["Si", 0.3333, 0.1667, 0.3933], ["Si", 0.5, 0.5, 0.3933], ["Si", 0.6667, 0.8333, 0.3933], ["Si", 0.5, 1.0, 0.3933], ["Si", 0.6667, 0.3333, 0.3933], ["Si", 0.8333, 0.6667, 0.3933], ["Si", 0.8333, 0.1667, 0.3933], ["C", 0.1667, 0.6667, 0.379], ["C", 0.3333, 0.0, 0.379], ["C", 0.1667, 0.1667, 0.379], ["C", 0.3333, 0.5, 0.379], ["C", 0.5, 0.8333, 0.379], ["C", 0.5, 0.3333, 0.379], ["C", 0.6667, 0.6667, 0.379], ["C", 0.8333, 0.0, 0.379], ["C", 0.6667, 0.1667, 0.379], ["C", 0.8333, 0.5, 0.379], ["C", 0.0, 0.8333, 0.379], ["C", 0.0, 0.3333, 0.379], ["H", 0.1667, 0.6667, 0.3547], ["H", 0.3333, 0.0, 0.3547], ["H", 0.1667, 0.1667, 0.3547], ["H", 0.3333, 0.5, 0.3547], ["H", 0.5, 0.8333, 0.3547], ["H", 0.5, 0.3333, 0.3547], ["H", 0.6667, 0.6667, 0.3547], ["H", 0.8333, 0.0, 0.3547], ["H", 0.6667, 0.1667, 0.3547], ["H", 0.8333, 0.5, 0.3547], ["H", 0.0, 0.8333, 0.3547], ["H", 0.0, 0.3333, 0.3547], ["Si", 0.9976, 0.5017, 0.999], ["Si", 0.1631, 0.8326, 0.9991], ["Si", 0.9992, 0.0014, 0.0001], ["Si", 0.1663, 0.3318, 0.999], ["Si", 0.3267, 0.6651, 0.0015], ["Si", 0.3331, 0.167, 0.9995], ["Si", 0.4944, 0.5006, 0.0001], ["Si", 0.6666, 0.8321, 0.0012], ["Si", 0.501, 0.9985, 0.9998], ["Si", 0.6646, 0.3352, 0.9961], ["Si", 0.8297, 0.6663, 0.0018], ["Si", 0.8311, 0.1652, 0.0], ["C", 0.1622, 0.667, 0.0146], ["C", 0.3329, 0.999, 0.0127], ["C", 0.167, 0.1667, 0.0143], ["C", 0.3285, 0.499, 0.0146], ["C", 0.4984, 0.8322, 0.0147], ["C", 0.5001, 0.3344, 0.0132], ["C", 0.6631, 0.6651, 0.0147], ["C", 0.8319, 0.0001, 0.0146], ["C", 0.6652, 0.1689, 0.0128], ["C", 0.8294, 0.4975, 0.0137], ["C", 0.9985, 0.8344, 0.0144], ["C", 0.9989, 0.3335, 0.0128], ["Si", 0.1655, 0.6666, 0.0572], ["Si", 0.3331, 0.9997, 0.0565], ["Si", 0.167, 0.1669, 0.057], ["Si", 0.3322, 0.4994, 0.0572], ["Si", 0.4998, 0.8333, 0.0573], ["Si", 0.5007, 0.3336, 0.0564], ["Si", 0.6658, 0.6661, 0.0574], ["Si", 0.8332, 0.0002, 0.0573], ["Si", 0.6664, 0.1677, 0.0565], ["Si", 0.8321, 0.4987, 0.0567], ["Si", 0.0001, 0.8337, 0.0571], ["Si", 0.0001, 0.3336, 0.0565], ["C", 0.1667, 0.5, 0.0713], ["C", 0.3333, 0.8333, 0.0713], ["C", 0.1667, 1.0, 0.0713], ["C", 0.3333, 0.3333, 0.0713], ["C", 0.5, 0.6667, 0.0713], ["C", 0.5, 0.1667, 0.0713], ["C", 0.6667, 0.5, 0.0713], ["C", 0.8333, 0.8333, 0.0713], ["C", 0.6667, 1.0, 0.0713], ["C", 0.8333, 0.3333, 0.0713], ["C", 0.0, 0.6667, 0.0713], ["C", 0.0, 0.1667, 0.0713], ["Si", 0.1667, 0.5, 0.1143], ["Si", 0.3333, 0.8333, 0.1143], ["Si", 0.1667, 1.0, 0.1143], ["Si", 0.3333, 0.3333, 0.1143], ["Si", 0.5, 0.6667, 0.1143], ["Si", 0.5, 0.1667, 0.1143], ["Si", 0.6667, 0.5, 0.1143], ["Si", 0.8333, 0.8333, 0.1143], ["Si", 0.6667, 1.0, 0.1143], ["Si", 0.8333, 0.3333, 0.1143], ["Si", 0.0, 0.6667, 0.1143], ["Si", 0.0, 0.1667, 0.1143], ["C", 0.1667, 0.6667, 0.1286], ["C", 0.3333, 0.0, 0.1286], ["C", 0.1667, 0.1667, 0.1286], ["C", 0.3333, 0.5, 0.1286], ["C", 0.5, 0.8333, 0.1286], ["C", 0.5, 0.3333, 0.1286], ["C", 0.6667, 0.6667, 0.1286], ["C", 0.8333, 0.0, 0.1286], ["C", 0.6667, 0.1667, 0.1286], ["C", 0.8333, 0.5, 0.1286], ["C", 0.0, 0.8333, 0.1286], ["C", 0.0, 0.3333, 0.1286], ["Si", 0.1667, 0.6667, 0.1714], ["Si", 0.3333, 0.0, 0.1714], ["Si", 0.1667, 0.1667, 0.1714], ["Si", 0.3333, 0.5, 0.1714], ["Si", 0.5, 0.8333, 0.1714], ["Si", 0.5, 0.3333, 0.1714], ["Si", 0.6667, 0.6667, 0.1714], ["Si", 0.8333, 0.0, 0.1714], ["Si", 0.6667, 0.1667, 0.1714], ["Si", 0.8333, 0.5, 0.1714], ["Si", 0.0, 0.8333, 0.1714], ["Si", 0.0, 0.3333, 0.1714], ["C", 1.0, 0.5, 0.1856], ["C", 0.1667, 0.8333, 0.1856], ["C", 0.0, 0.0, 0.1856], ["C", 0.1667, 0.3333, 0.1856], ["C", 0.3333, 0.6667, 0.1856], ["C", 0.3333, 0.1667, 0.1856], ["C", 0.5, 0.5, 0.1856], ["C", 0.6667, 0.8333, 0.1856], ["C", 0.5, 1.0, 0.1856], ["C", 0.6667, 0.3333, 0.1856], ["C", 0.8333, 0.6667, 0.1856], ["C", 0.8333, 0.1667, 0.1856], ["Si", 1.0, 0.5, 0.2285], ["Si", 0.1667, 0.8333, 0.2285], ["Si", 0.0, 0.0, 0.2285], ["Si", 0.1667, 0.3333, 0.2285], ["Si", 0.3333, 0.6667, 0.2285], ["Si", 0.3333, 0.1667, 0.2285], ["Si", 0.5, 0.5, 0.2285], ["Si", 0.6667, 0.8333, 0.2285], ["Si", 0.5, 1.0, 0.2285], ["Si", 0.6667, 0.3333, 0.2285], ["Si", 0.8333, 0.6667, 0.2285], ["Si", 0.8333, 0.1667, 0.2285], ["C", 0.1667, 0.6667, 0.2429], ["C", 0.3333, 0.0, 0.2429], ["C", 0.1667, 0.1667, 0.2429], ["C", 0.3333, 0.5, 0.2429], ["C", 0.5, 0.8333, 0.2429], ["C", 0.5, 0.3333, 0.2429], ["C", 0.6667, 0.6667, 0.2429], ["C", 0.8333, 0.0, 0.2429], ["C", 0.6667, 0.1667, 0.2429], ["C", 0.8333, 0.5, 0.2429], ["C", 0.0, 0.8333, 0.2429], ["C", 0.0, 0.3333, 0.2429], ["H", 0.1667, 0.6667, 0.2671], ["H", 0.3333, 0.0, 0.2671], ["H", 0.1667, 0.1667, 0.2671], ["H", 0.3333, 0.5, 0.2671], ["H", 0.5, 0.8333, 0.2671], ["H", 0.5, 0.3333, 0.2671], ["H", 0.6667, 0.6667, 0.2671], ["H", 0.8333, 0.0, 0.2671], ["H", 0.6667, 0.1667, 0.2671], ["H", 0.8333, 0.5, 0.2671], ["H", 0.0, 0.8333, 0.2671], ["H", 0.0, 0.3333, 0.2671], ["O", 0.3394, 0.6811, 0.6608], ["O", 0.5281, 0.15, 0.897], ["O", 0.8504, 0.1643, 0.6591], ["O", 0.4617, 0.8352, 0.7121], ["O", 0.8366, 0.7626, 0.7966], ["Hf", 0.3041, 0.853, 0.6898], ["O", 0.7359, 0.3845, 0.8556], ["Hf", 0.8077, 0.0892, 0.8096], ["O", 0.7049, 0.7516, 0.8809], ["O", 0.5758, 0.4311, 0.9135], ["O", 0.6495, 0.8679, 0.8285], ["O", 0.1454, 0.6593, 0.7068], ["O", 0.1919, 0.1951, 0.6998], ["Hf", 0.9271, 0.3568, 0.8657], ["O", 0.3212, 0.1716, 0.6588], ["O", 0.7242, 0.1667, 0.8449], ["Hf", 0.5538, 0.8227, 0.8685], ["Hf", 0.4989, 0.2003, 0.693], ["Hf", 0.6737, 0.1597, 0.9314], ["O", 0.2239, 0.2968, 0.7593], ["O", 0.4572, 0.2997, 0.73], ["O", 0.9166, 0.7139, 0.8476], ["N", 0.5633, 0.9488, 0.9052], ["Hf", 0.1033, 0.3645, 0.787], ["O", 0.3973, 0.8403, 0.7912], ["Hf", 0.9759, 0.6708, 0.9395], ["O", 0.1501, 0.8097, 0.831], ["O", 0.3552, 0.4138, 0.8818], ["B", 0.0369, 0.6945, 0.847], ["O", 0.968, 0.3099, 0.8237], ["B", 0.8296, 0.8351, 0.8989], ["O", 0.6559, 0.5894, 0.7595], ["O", 0.6331, 0.3186, 0.6603], ["N", 0.172, 0.2134, 0.9084], ["O", 0.8982, 0.7562, 0.9048], ["O", 0.4739, 0.4973, 0.9635], ["O", 0.267, 0.4005, 0.8231], ["B", 0.7595, 0.5495, 0.7522], ["O", 0.1557, 0.8209, 0.6584], ["O", 0.8245, 0.4096, 0.7071], ["O", 0.9869, 0.988, 0.7233], ["Hf", 0.176, 0.4908, 0.6892], ["N", 0.5311, 0.2043, 0.8226], ["B", 0.1979, 0.3231, 0.8883], ["Hf", 0.6282, 0.6914, 0.8057], ["O", 0.0162, 0.508, 0.6591], ["O", 0.8282, 0.1581, 0.9622], ["O", 0.7255, 0.9066, 0.775], ["O", 0.9367, 0.1826, 0.7728], ["Hf", 0.6165, 0.9576, 0.7428], ["O", 0.236, 0.5954, 0.8087], ["O", 0.7884, 0.0894, 0.7204], ["Hf", 0.8539, 0.2999, 0.7406], ["Hf", 0.2014, 0.1007, 0.7415], ["Hf", 0.4955, 0.7973, 0.9409], ["O", 0.6758, 0.1341, 0.7769], ["O", 0.1457, 0.8226, 0.9619], ["Hf", 0.4247, 0.4681, 0.7503], ["O", 0.1685, 0.3189, 0.9615], ["O", 0.8125, 0.4885, 0.9127], ["O", 0.5922, 0.531, 0.8389], ["B", 0.2958, 0.5384, 0.8295], ["N", 0.0451, 0.0423, 0.6596], ["O", 0.9962, 0.0122, 0.9634], ["N", 0.6643, 0.3286, 0.9558], ["O", 0.9402, 0.035, 0.8305], ["O", 0.5848, 0.146, 0.7277], ["O", 0.0256, 0.4574, 0.7619], ["O", 0.9957, 0.519, 0.9621], ["O", 0.8553, 0.2355, 0.9058], ["Hf", 0.5455, 0.2308, 0.7697], ["O", 0.3607, 0.5337, 0.7129], ["Hf", 0.9578, 0.1265, 0.6919], ["O", 0.1693, 0.3569, 0.6571], ["O", 0.4413, 0.9478, 0.8591], ["B", 0.3614, 0.6991, 0.7913], ["B", 0.3907, 0.5587, 0.8807], ["O", 0.3453, 0.0617, 0.7739], ["Hf", 0.3547, 0.9821, 0.8176], ["N", 0.4427, 0.6354, 0.7791], ["B", 0.6582, 0.2498, 0.8409], ["Hf", 0.7429, 0.571, 0.8753], ["Hf", 0.4108, 0.3152, 0.83], ["B", 0.5015, 0.0203, 0.8866], ["O", 0.1165, 0.3768, 0.8777], ["O", 0.8411, 0.659, 0.6603], ["O", 0.4624, 0.3616, 0.788], ["Hf", 0.9379, 0.6002, 0.6912], ["O", 0.6704, 0.8492, 0.6581], ["O", 0.8714, 0.6566, 0.7346], ["O", 0.4443, 0.648, 0.9054], ["O", 0.0265, 0.3238, 0.712], ["O", 0.4721, 0.0136, 0.662], ["O", 0.3377, 0.176, 0.9623], ["B", 0.6806, 0.4186, 0.9296], ["Hf", 0.8475, 0.8351, 0.751], ["O", 0.5181, 0.9911, 0.962], ["O", 0.5107, 0.5401, 0.6604], ["Hf", 0.0227, 0.9191, 0.8187], ["O", 0.2444, 0.0944, 0.8292], ["N", 0.3861, 0.6273, 0.8533], ["Hf", 0.9853, 0.1419, 0.933], ["O", 0.323, 0.6739, 0.9644], ["O", 0.2975, 0.0153, 0.7108], ["O", 0.8285, 0.6662, 0.9646], ["O", 0.8665, 0.9687, 0.9069], ["O", 0.7448, 0.4218, 0.7618], ["B", 0.1847, 0.1317, 0.6721], ["O", 0.0313, 0.5806, 0.8616], ["Hf", 0.3601, 0.3292, 0.9355], ["O", 0.0622, 0.9622, 0.7743], ["O", 0.6617, 0.8256, 0.9638], ["O", 0.6776, 0.7957, 0.7216], ["Hf", 0.5362, 0.7075, 0.6876]]}, "structure_after_r2scan": {"lattice_angstrom": [[9.228, 5.328, 0.0], [-9.228, 5.328, 0.0], [0.0, 0.0, 44.068]], "sites_fractional": [["Si", 0.0022, 0.4982, 0.6214], ["Si", 0.1637, 0.8308, 0.6212], ["Si", 0.0081, 0.0044, 0.6217], ["Si", 0.1684, 0.337, 0.6202], ["Si", 0.3354, 0.6691, 0.6217], ["Si", 0.3334, 0.169, 0.62], ["Si", 0.5038, 0.5071, 0.6233], ["Si", 0.6719, 0.8381, 0.6213], ["Si", 0.4978, 0.0029, 0.6236], ["Si", 0.6636, 0.3314, 0.6233], ["Si", 0.835, 0.6658, 0.6233], ["Si", 0.8377, 0.1655, 0.6229], ["C", 0.1682, 0.6664, 0.6074], ["C", 0.3324, 0.0004, 0.6078], ["C", 0.1705, 0.1715, 0.6062], ["C", 0.3367, 0.5041, 0.6077], ["C", 0.5013, 0.8373, 0.6087], ["C", 0.501, 0.3371, 0.6085], ["C", 0.6706, 0.6693, 0.6081], ["C", 0.8384, 0.0015, 0.6075], ["C", 0.6676, 0.1661, 0.6095], ["C", 0.833, 0.4977, 0.6089], ["C", 0.9995, 0.8327, 0.6079], ["C", 0.0001, 0.333, 0.607], ["Si", 0.167, 0.6663, 0.5646], ["Si", 0.3332, 0.9998, 0.5648], ["Si", 0.1672, 0.1676, 0.5641], ["Si", 0.3342, 0.5009, 0.5648], ["Si", 0.5, 0.8343, 0.5652], ["Si", 0.5002, 0.3345, 0.5651], ["Si", 0.6677, 0.667, 0.5652], ["Si", 0.8345, 0.0001, 0.5649], ["Si", 0.6668, 0.1663, 0.5656], ["Si", 0.8329, 0.4991, 0.5654], ["Si", 0.9992, 0.8329, 0.565], ["Si", 0.9995, 0.333, 0.5646], ["C", 0.1667, 0.5, 0.5506], ["C", 0.3333, 0.8333, 0.5506], ["C", 0.1667, 1.0, 0.5506], ["C", 0.3333, 0.3333, 0.5506], ["C", 0.5, 0.6667, 0.5506], ["C", 0.5, 0.1667, 0.5506], ["C", 0.6667, 0.5, 0.5506], ["C", 0.8333, 0.8333, 0.5506], ["C", 0.6667, 1.0, 0.5506], ["C", 0.8333, 0.3333, 0.5506], ["C", 0.0, 0.6667, 0.5506], ["C", 0.0, 0.1667, 0.5506], ["Si", 0.1667, 0.5, 0.5076], ["Si", 0.3333, 0.8333, 0.5076], ["Si", 0.1667, 1.0, 0.5076], ["Si", 0.3333, 0.3333, 0.5076], ["Si", 0.5, 0.6667, 0.5076], ["Si", 0.5, 0.1667, 0.5076], ["Si", 0.6667, 0.5, 0.5076], ["Si", 0.8333, 0.8333, 0.5076], ["Si", 0.6667, 1.0, 0.5076], ["Si", 0.8333, 0.3333, 0.5076], ["Si", 0.0, 0.6667, 0.5076], ["Si", 0.0, 0.1667, 0.5076], ["C", 0.1667, 0.6667, 0.4933], ["C", 0.3333, 0.0, 0.4933], ["C", 0.1667, 0.1667, 0.4933], ["C", 0.3333, 0.5, 0.4933], ["C", 0.5, 0.8333, 0.4933], ["C", 0.5, 0.3333, 0.4933], ["C", 0.6667, 0.6667, 0.4933], ["C", 0.8333, 0.0, 0.4933], ["C", 0.6667, 0.1667, 0.4933], ["C", 0.8333, 0.5, 0.4933], ["C", 0.0, 0.8333, 0.4933], ["C", 0.0, 0.3333, 0.4933], ["Si", 0.1667, 0.6667, 0.4504], ["Si", 0.3333, 0.0, 0.4504], ["Si", 0.1667, 0.1667, 0.4504], ["Si", 0.3333, 0.5, 0.4504], ["Si", 0.5, 0.8333, 0.4504], ["Si", 0.5, 0.3333, 0.4504], ["Si", 0.6667, 0.6667, 0.4504], ["Si", 0.8333, 0.0, 0.4504], ["Si", 0.6667, 0.1667, 0.4504], ["Si", 0.8333, 0.5, 0.4504], ["Si", 0.0, 0.8333, 0.4504], ["Si", 0.0, 0.3333, 0.4504], ["C", 1.0, 0.5, 0.4363], ["C", 0.1667, 0.8333, 0.4363], ["C", 0.0, 0.0, 0.4363], ["C", 0.1667, 0.3333, 0.4363], ["C", 0.3333, 0.6667, 0.4363], ["C", 0.3333, 0.1667, 0.4363], ["C", 0.5, 0.5, 0.4363], ["C", 0.6667, 0.8333, 0.4363], ["C", 0.5, 1.0, 0.4363], ["C", 0.6667, 0.3333, 0.4363], ["C", 0.8333, 0.6667, 0.4363], ["C", 0.8333, 0.1667, 0.4363], ["Si", 1.0, 0.5, 0.3933], ["Si", 0.1667, 0.8333, 0.3933], ["Si", 0.0, 0.0, 0.3933], ["Si", 0.1667, 0.3333, 0.3933], ["Si", 0.3333, 0.6667, 0.3933], ["Si", 0.3333, 0.1667, 0.3933], ["Si", 0.5, 0.5, 0.3933], ["Si", 0.6667, 0.8333, 0.3933], ["Si", 0.5, 1.0, 0.3933], ["Si", 0.6667, 0.3333, 0.3933], ["Si", 0.8333, 0.6667, 0.3933], ["Si", 0.8333, 0.1667, 0.3933], ["C", 0.1667, 0.6667, 0.379], ["C", 0.3333, 0.0, 0.379], ["C", 0.1667, 0.1667, 0.379], ["C", 0.3333, 0.5, 0.379], ["C", 0.5, 0.8333, 0.379], ["C", 0.5, 0.3333, 0.379], ["C", 0.6667, 0.6667, 0.379], ["C", 0.8333, 0.0, 0.379], ["C", 0.6667, 0.1667, 0.379], ["C", 0.8333, 0.5, 0.379], ["C", 0.0, 0.8333, 0.379], ["C", 0.0, 0.3333, 0.379], ["H", 0.1667, 0.6667, 0.3547], ["H", 0.3333, 0.0, 0.3547], ["H", 0.1667, 0.1667, 0.3547], ["H", 0.3333, 0.5, 0.3547], ["H", 0.5, 0.8333, 0.3547], ["H", 0.5, 0.3333, 0.3547], ["H", 0.6667, 0.6667, 0.3547], ["H", 0.8333, 0.0, 0.3547], ["H", 0.6667, 0.1667, 0.3547], ["H", 0.8333, 0.5, 0.3547], ["H", 0.0, 0.8333, 0.3547], ["H", 0.0, 0.3333, 0.3547], ["Si", 0.9979, 0.4996, 0.9993], ["Si", 0.1626, 0.8305, 0.9992], ["Si", 0.9987, 0.999, 0.0004], ["Si", 0.1663, 0.3298, 0.9987], ["Si", 0.3265, 0.6634, 0.0013], ["Si", 0.333, 0.1653, 0.9996], ["Si", 0.4945, 0.4987, 0.0002], ["Si", 0.6672, 0.8304, 0.0014], ["Si", 0.501, 0.997, 0.9999], ["Si", 0.6642, 0.3328, 0.9965], ["Si", 0.8301, 0.6642, 0.0017], ["Si", 0.8313, 0.1633, 0.0001], ["C", 0.1626, 0.6655, 0.0147], ["C", 0.3328, 0.9974, 0.0126], ["C", 0.1667, 0.1649, 0.0143], ["C", 0.3285, 0.4977, 0.0145], ["C", 0.4985, 0.8307, 0.0146], ["C", 0.4997, 0.3329, 0.0133], ["C", 0.6636, 0.6633, 0.0147], ["C", 0.8319, 0.9986, 0.0147], ["C", 0.6654, 0.1669, 0.0129], ["C", 0.8298, 0.4961, 0.0138], ["C", 0.9981, 0.8325, 0.0144], ["C", 0.9992, 0.3317, 0.0127], ["Si", 0.1655, 0.6664, 0.0572], ["Si", 0.3331, 0.9993, 0.0565], ["Si", 0.1669, 0.1667, 0.0569], ["Si", 0.3319, 0.499, 0.0571], ["Si", 0.4997, 0.833, 0.0573], ["Si", 0.5006, 0.3334, 0.0565], ["Si", 0.6659, 0.6657, 0.0574], ["Si", 0.8331, 0.9998, 0.0573], ["Si", 0.6664, 0.1673, 0.0565], ["Si", 0.8321, 0.4984, 0.0567], ["Si", 1.0, 0.8333, 0.0571], ["Si", 0.0002, 0.3332, 0.0564], ["C", 0.1667, 0.5, 0.0713], ["C", 0.3333, 0.8333, 0.0713], ["C", 0.1667, 1.0, 0.0713], ["C", 0.3333, 0.3333, 0.0713], ["C", 0.5, 0.6667, 0.0713], ["C", 0.5, 0.1667, 0.0713], ["C", 0.6667, 0.5, 0.0713], ["C", 0.8333, 0.8333, 0.0713], ["C", 0.6667, 1.0, 0.0713], ["C", 0.8333, 0.3333, 0.0713], ["C", 0.0, 0.6667, 0.0713], ["C", 0.0, 0.1667, 0.0713], ["Si", 0.1667, 0.5, 0.1143], ["Si", 0.3333, 0.8333, 0.1143], ["Si", 0.1667, 1.0, 0.1143], ["Si", 0.3333, 0.3333, 0.1143], ["Si", 0.5, 0.6667, 0.1143], ["Si", 0.5, 0.1667, 0.1143], ["Si", 0.6667, 0.5, 0.1143], ["Si", 0.8333, 0.8333, 0.1143], ["Si", 0.6667, 1.0, 0.1143], ["Si", 0.8333, 0.3333, 0.1143], ["Si", 0.0, 0.6667, 0.1143], ["Si", 0.0, 0.1667, 0.1143], ["C", 0.1667, 0.6667, 0.1286], ["C", 0.3333, 0.0, 0.1286], ["C", 0.1667, 0.1667, 0.1286], ["C", 0.3333, 0.5, 0.1286], ["C", 0.5, 0.8333, 0.1286], ["C", 0.5, 0.3333, 0.1286], ["C", 0.6667, 0.6667, 0.1286], ["C", 0.8333, 0.0, 0.1286], ["C", 0.6667, 0.1667, 0.1286], ["C", 0.8333, 0.5, 0.1286], ["C", 0.0, 0.8333, 0.1286], ["C", 0.0, 0.3333, 0.1286], ["Si", 0.1667, 0.6667, 0.1714], ["Si", 0.3333, 0.0, 0.1714], ["Si", 0.1667, 0.1667, 0.1714], ["Si", 0.3333, 0.5, 0.1714], ["Si", 0.5, 0.8333, 0.1714], ["Si", 0.5, 0.3333, 0.1714], ["Si", 0.6667, 0.6667, 0.1714], ["Si", 0.8333, 0.0, 0.1714], ["Si", 0.6667, 0.1667, 0.1714], ["Si", 0.8333, 0.5, 0.1714], ["Si", 0.0, 0.8333, 0.1714], ["Si", 0.0, 0.3333, 0.1714], ["C", 1.0, 0.5, 0.1856], ["C", 0.1667, 0.8333, 0.1856], ["C", 0.0, 0.0, 0.1856], ["C", 0.1667, 0.3333, 0.1856], ["C", 0.3333, 0.6667, 0.1856], ["C", 0.3333, 0.1667, 0.1856], ["C", 0.5, 0.5, 0.1856], ["C", 0.6667, 0.8333, 0.1856], ["C", 0.5, 1.0, 0.1856], ["C", 0.6667, 0.3333, 0.1856], ["C", 0.8333, 0.6667, 0.1856], ["C", 0.8333, 0.1667, 0.1856], ["Si", 1.0, 0.5, 0.2285], ["Si", 0.1667, 0.8333, 0.2285], ["Si", 0.0, 0.0, 0.2285], ["Si", 0.1667, 0.3333, 0.2285], ["Si", 0.3333, 0.6667, 0.2285], ["Si", 0.3333, 0.1667, 0.2285], ["Si", 0.5, 0.5, 0.2285], ["Si", 0.6667, 0.8333, 0.2285], ["Si", 0.5, 1.0, 0.2285], ["Si", 0.6667, 0.3333, 0.2285], ["Si", 0.8333, 0.6667, 0.2285], ["Si", 0.8333, 0.1667, 0.2285], ["C", 0.1667, 0.6667, 0.2429], ["C", 0.3333, 0.0, 0.2429], ["C", 0.1667, 0.1667, 0.2429], ["C", 0.3333, 0.5, 0.2429], ["C", 0.5, 0.8333, 0.2429], ["C", 0.5, 0.3333, 0.2429], ["C", 0.6667, 0.6667, 0.2429], ["C", 0.8333, 0.0, 0.2429], ["C", 0.6667, 0.1667, 0.2429], ["C", 0.8333, 0.5, 0.2429], ["C", 0.0, 0.8333, 0.2429], ["C", 0.0, 0.3333, 0.2429], ["H", 0.1667, 0.6667, 0.2671], ["H", 0.3333, 0.0, 0.2671], ["H", 0.1667, 0.1667, 0.2671], ["H", 0.3333, 0.5, 0.2671], ["H", 0.5, 0.8333, 0.2671], ["H", 0.5, 0.3333, 0.2671], ["H", 0.6667, 0.6667, 0.2671], ["H", 0.8333, 0.0, 0.2671], ["H", 0.6667, 0.1667, 0.2671], ["H", 0.8333, 0.5, 0.2671], ["H", 0.0, 0.8333, 0.2671], ["H", 0.0, 0.3333, 0.2671], ["O", 0.3391, 0.6739, 0.6606], ["O", 0.5309, 0.1434, 0.8958], ["O", 0.8527, 0.1585, 0.6593], ["O", 0.4633, 0.8253, 0.7116], ["O", 0.8377, 0.745, 0.7959], ["Hf", 0.3041, 0.8422, 0.6894], ["O", 0.7359, 0.3677, 0.8551], ["Hf", 0.809, 0.071, 0.8094], ["O", 0.7054, 0.7365, 0.88], ["O", 0.5786, 0.4267, 0.9136], ["O", 0.6492, 0.8515, 0.8283], ["O", 0.1442, 0.65, 0.7066], ["O", 0.1931, 0.1843, 0.7], ["Hf", 0.926, 0.3399, 0.8657], ["O", 0.3233, 0.165, 0.6588], ["O", 0.7252, 0.1493, 0.8448], ["Hf", 0.5573, 0.8132, 0.8688], ["Hf", 0.5022, 0.189, 0.6923], ["Hf", 0.674, 0.1554, 0.9319], ["O", 0.2269, 0.2817, 0.7595], ["O", 0.4612, 0.2875, 0.7293], ["O", 0.9167, 0.6969, 0.8469], ["N", 0.5668, 0.943, 0.9052], ["Hf", 0.1059, 0.346, 0.788], ["O", 0.3979, 0.8222, 0.7904], ["Hf", 0.9783, 0.6647, 0.9397], ["O", 0.1514, 0.7912, 0.8309], ["O", 0.3542, 0.4091, 0.886], ["B", 0.0366, 0.6774, 0.8468], ["O", 0.9689, 0.2897, 0.824], ["B", 0.8292, 0.8201, 0.8983], ["O", 0.6551, 0.5721, 0.7592], ["O", 0.6356, 0.314, 0.6603], ["N", 0.1674, 0.1985, 0.9085], ["O", 0.8987, 0.7421, 0.9039], ["O", 0.4756, 0.4947, 0.9635], ["O", 0.2711, 0.3832, 0.8242], ["B", 0.7598, 0.534, 0.752], ["O", 0.1579, 0.8156, 0.6581], ["O", 0.8297, 0.3976, 0.7071], ["O", 0.989, 0.975, 0.7229], ["Hf", 0.177, 0.4817, 0.6892], ["N", 0.5344, 0.187, 0.8215], ["B", 0.1959, 0.3117, 0.8892], ["Hf", 0.6307, 0.6767, 0.8054], ["O", 0.0167, 0.5002, 0.6589], ["O", 0.8284, 0.1548, 0.9623], ["O", 0.7255, 0.8897, 0.7746], ["O", 0.9418, 0.1645, 0.7732], ["Hf", 0.6182, 0.9444, 0.7424], ["O", 0.2399, 0.5781, 0.8094], ["O", 0.7927, 0.0772, 0.7208], ["Hf", 0.8592, 0.2888, 0.7409], ["Hf", 0.2023, 0.0859, 0.7413], ["Hf", 0.4974, 0.7953, 0.9416], ["O", 0.6816, 0.1201, 0.7762], ["O", 0.144, 0.8181, 0.9621], ["Hf", 0.4257, 0.4524, 0.7494], ["O", 0.1701, 0.3161, 0.9612], ["O", 0.8126, 0.4747, 0.9129], ["O", 0.5918, 0.5118, 0.8387], ["B", 0.3002, 0.5222, 0.8304], ["N", 0.0469, 0.0337, 0.6595], ["O", 0.9947, 0.0068, 0.9637], ["N", 0.6633, 0.3234, 0.9563], ["O", 0.9404, 0.0144, 0.83], ["O", 0.585, 0.1301, 0.7271], ["O", 0.029, 0.4409, 0.7632], ["O", 0.9959, 0.5141, 0.9624], ["O", 0.8547, 0.22, 0.9054], ["Hf", 0.5472, 0.2132, 0.7692], ["O", 0.3613, 0.5227, 0.7127], ["Hf", 0.9593, 0.1172, 0.6917], ["O", 0.1693, 0.3483, 0.6573], ["O", 0.4432, 0.9365, 0.859], ["B", 0.3625, 0.6806, 0.7913], ["B", 0.3919, 0.5525, 0.8822], ["O", 0.3477, 0.045, 0.773], ["Hf", 0.3556, 0.9634, 0.8174], ["N", 0.4437, 0.617, 0.7792], ["B", 0.659, 0.2324, 0.8405], ["Hf", 0.7422, 0.5541, 0.8753], ["Hf", 0.4153, 0.2983, 0.8288], ["B", 0.5066, 0.013, 0.8864], ["O", 0.1168, 0.3662, 0.8776], ["O", 0.8412, 0.6518, 0.6604], ["O", 0.4635, 0.3436, 0.7871], ["Hf", 0.937, 0.5886, 0.6908], ["O", 0.6702, 0.8433, 0.6583], ["O", 0.8707, 0.6417, 0.7343], ["O", 0.4466, 0.6492, 0.9057], ["O", 0.0307, 0.3138, 0.7122], ["O", 0.4732, 0.0058, 0.6618], ["O", 0.339, 0.1735, 0.9623], ["B", 0.6813, 0.4125, 0.9302], ["Hf", 0.8501, 0.8221, 0.7505], ["O", 0.519, 0.99, 0.962], ["O", 0.5105, 0.532, 0.6601], ["Hf", 0.0241, 0.9002, 0.8182], ["O", 0.2465, 0.0758, 0.8279], ["N", 0.391, 0.6145, 0.8537], ["Hf", 0.9805, 0.1294, 0.9326], ["O", 0.3232, 0.6721, 0.9642], ["O", 0.2981, 0.0041, 0.7104], ["O", 0.8307, 0.6609, 0.9644], ["O", 0.8635, 0.9526, 0.9067], ["O", 0.7471, 0.407, 0.7614], ["B", 0.186, 0.1219, 0.6722], ["O", 0.0302, 0.564, 0.8617], ["Hf", 0.3571, 0.326, 0.9361], ["O", 0.0626, 0.9457, 0.7737], ["O", 0.6637, 0.8242, 0.964], ["O", 0.6792, 0.7827, 0.7211], ["Hf", 0.5373, 0.6984, 0.6872]]}, "definitions": "The barrier for holes is the channel's valence edge less the insulator's, and that for electrons is the insulator's conduction edge less the channel's. By our own rule, the glass's valence edge passes over one filled level for every 20 anions, which in oxides usually puts it 0.2 to 0.7 eV under the highest, and with nitrogen can put it further. Its conduction edge passes over up to as many empty levels that are spread over fewer than ten atoms.", "run_times": ["r²SCAN and HSE06 on the channel's crystal (8 atoms): 8 s on 16 vCPUs (Intel Xeon).", "melt, quench and vibrations of the glass with PET-MAD, 6 runs (110 atoms): 1,158 to 2,225 s each on 4 vCPUs (AMD EPYC, Intel Xeon).", "r²SCAN relaxation of the glass in the DFT code, 6 runs (110 atoms): 190 to 702 s each on 16 vCPUs (AMD EPYC, Intel Xeon).", "levels of the glass in the DFT code, once with HSE06 and twice with dielectric-dependent PBE0, 6 runs (110 atoms): 440 to 835 s each on 16 vCPUs (AMD EPYC, Intel Xeon).", "melt and quench of the insulator on the channel with PET-MAD, 10 runs (282 atoms): 1,174 to 3,328 s each on 16 vCPUs (AMD EPYC).", "r²SCAN relaxation of the stack in the DFT code, 10 runs (378 atoms): 289 to 834 s each on 16 vCPUs (AMD EPYC, Intel Xeon)."]}